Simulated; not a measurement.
{"material": "amorphous SiO₂/largely crystalline HfO₂ with an oxide layer of 75% Ta and 25% Li", "family": "dipole layers between amorphous silica and largely crystalline hafnia", "design": {"dopant": "Li", "codopant": "Ta", "share": 75}, "added_cations_1e14_per_cm2": {"Li": 1.81, "Ta": 5.44}, "method": "Learned potentials made this structure. NEP89 quenched the two films, and PET-MAD relaxed them, and then, with every mass set to 25 u, melted the middle of the stack at 5000 K, held it at 3200 K for 4.5 ps, cooled it to 1400 K in 9 ps and then to 100 K, and relaxed it. r²SCAN at 500 eV (PAW, Γ point, dipole correction) then relaxed it for up to 12 steps, towards 0.12 eV/Å. Atoms tagged 0 stayed where the potentials put them, and those tagged 2 moved as one body. The undoped stacks' and crystalline oxides' values were calculated beforehand in the DFT code, with the same PAW files. A threshold shift is the vacuum step of a blank, which is the same stack with a layer of HfO₂, less this stack's.", "check_against_measurements": "This method missed its check: for six elements, differences between mean shifts were 0.32 V off, where 0.25 was allowed and predicting no change gives 0.44. That supports a large change's direction, and not its size. The other quantities are unchecked. No measured shift was compared for Li.", "limits": "There is no silicon channel, gate metal or fixed charge, and the layer was put at the interface by hand. The potentials have no explicit long-range electrostatics. PET-MAD's energies favour large dipoles more than r²SCAN's do, so it probably exaggerates differences between layers. The slab's free faces can set its gap. The melt's height is fixed by an assumed volume for each oxide, which the added thickness mostly repeats.", "note": "This is one small glass. Its step scatters from glass to glass by 0.6 to 1.2 V, depending on the layer, so only the mean of many is a prediction. A state's shares are as the DFT code divides it among the atoms, and another division would give other shares.", "zero_of_the_shifts": "The blank only adds HfO₂ to HfO₂, which should shift nothing, yet its vacuum step lies 0.26 ± 0.05 V from that of the stack with no layer, for an unknown cause. So the zero of these shifts is unsure by about that much, and those from the blank were mostly more negative than the measured ones.", "threshold_shift_of_all_cells_V": {"mean": -0.517, "standard_error": 0.08, "cells": 126, "mean_from_the_stack_with_no_layer": -0.257}, "r2SCAN": {"vacuum_step_hafnia_less_silica_eV": -0.997, "slab_gap_eV": 3.953, "highest_filled_state_shares": {"Si": 0.0, "O": 0.95, "Hf": 0.04, "Ta": 0.0, "Li": 0.0}, "lowest_empty_state_shares": {"Si": 0.01, "O": 0.35, "Hf": 0.04, "Ta": 0.61, "Li": 0.0}, "threshold_shift_V": -0.916, "largest_force_left_eV_per_angstrom": 0.095, "dopants": {"Li": {"effective_coordination_number": 3.12, "oxygen_bond_angstrom": 1.914, "share_of_its_oxygens_on_Si": 0.67, "share_of_its_oxygens_on_Hf": 0.5}, "Ta": {"effective_coordination_number": 4.97, "oxygen_bond_angstrom": 1.918, "share_of_its_oxygens_on_Si": 0.27, "share_of_its_oxygens_on_Hf": 0.46}}, "Si_O_Si_bridges": 41, "oxygens_on_one_Si": 14, "O_O_bonds": 0}, "structure_from_the_learned_potentials": {"cell_angstrom": [10.5, 10.5, 29.0], "elements": "Si Si O O O O Si Si O Si Si Si O O Si O O O O O Si Si Si O Si Si O O Si Si O Si O O O O O Si Si O O O O O O O O O O O Si O Si O O O Si O O O Si O O O O O O O O Si Si O O O O O O O O Hf Hf O Hf Hf O O Hf O O Hf Hf O O O Hf O O O O O O O Hf O O Hf Hf Hf Hf O O Hf Hf O O O Hf Hf O O O O O O Hf O O Hf Hf O O O O Hf O O Hf O O O Hf O Hf O O O Ta O O O Ta Ta O Ta O Li O O O O Li O O O O Ta Ta O", "tags": "010100010111011111010101011000001110111100011011101101011010000110011010122222112222222112211212121211111112222112212221112122121212211111221111111111111111111111111111", "positions_angstrom": [[0.085, 1.847, 6.2], [0.915, 7.924, 9.045], [5.733, 1.923, 8.863], [10.374, 6.442, 13.802], [9.48, 2.924, 5.569], [9.494, 8.159, 6.14], [8.336, 3.964, 6.196], [0.862, 9.171, 17.558], [6.788, 7.422, 5.91], [2.881, 4.526, 10.608], [6.921, 1.797, 9.93], [3.199, 4.114, 13.664], [6.843, 3.628, 5.621], [1.696, 0.064, 12.02], [5.035, 6.853, 10.734], [4.043, 5.62, 10.469], [4.767, 7.286, 12.299], [7.08, 9.778, 12.858], [8.656, 5.58, 6.091], [5.887, 7.28, 14.636], [0.212, 9.227, 6.491], [10.404, 5.368, 9.812], [4.4, 2.756, 8.468], [9.07, 6.027, 10.513], [8.275, 7.118, 6.572], [7.958, 7.06, 9.834], [0.797, 8.429, 10.575], [4.267, 8.167, 5.129], [3.259, 9.254, 5.879], [3.869, 7.798, 8.247], [1.657, 8.867, 5.768], [5.261, 3.991, 5.882], [4.561, 5.033, 13.785], [6.542, 6.419, 10.331], [9.692, 9.507, 12.377], [4.216, 2.88, 5.257], [3.674, 2.603, 14.021], [6.07, 0.468, 12.401], [4.635, 6.675, 13.854], [3.428, 3.311, 9.659], [1.594, 2.156, 5.651], [10.28, 0.24, 6.004], [2.362, 7.375, 8.675], [4.664, 8.016, 9.653], [1.072, 1.894, 13.932], [8.092, 7.309, 8.192], [8.401, 1.566, 9.307], [2.752, 3.983, 12.12], [7.1, 3.124, 10.866], [3.715, 9.208, 7.449], [7.537, 3.032, 12.426], [8.068, 8.508, 10.581], [5.203, 6.975, 5.808], [7.44, 4.494, 13.098], [8.313, 3.641, 7.776], [6.442, 1.951, 13.088], [8.229, 8.819, 12.185], [0.012, 2.103, 7.802], [0.085, 6.548, 8.688], [4.516, 6.73, 7.248], [3.172, 1.799, 5.928], [5.078, 5.465, 5.182], [3.427, 1.845, 7.539], [1.423, 5.204, 10.38], [10.01, 3.806, 9.654], [3.462, 0.288, 5.372], [4.916, 3.97, 7.494], [2.074, 4.716, 14.65], [6.45, 0.568, 10.837], [9.313, 2.744, 8.67], [0.765, 9.203, 12.021], [0.502, 9.185, 8.11], [0.218, 8.02, 18.606], [4.426, 4.219, 22.058], [1.95, 2.464, 23.816], [4.759, 5.969, 23.87], [10.008, 2.462, 23.871], [1.95, 5.966, 23.817], [5.654, 9.57, 20.185], [6.905, 4.052, 19.698], [3.316, 9.466, 22.343], [7.198, 9.468, 23.815], [5.904, 7.715, 23.445], [0.652, 4.211, 23.446], [4.426, 0.717, 22.059], [1.898, 7.717, 21.858], [0.651, 7.712, 23.445], [8.06, 6.286, 15.595], [8.265, 9.431, 20.163], [0.654, 0.712, 23.446], [8.567, 9.465, 22.343], [8.213, 1.006, 17.927], [2.679, 5.103, 18.02], [9.678, 0.713, 22.058], [1.457, 4.119, 16.493], [7.149, 7.712, 21.858], [5.792, 0.359, 17.906], [1.95, 9.464, 23.816], [5.334, 4.077, 18.224], [7.2, 5.968, 23.818], [3.135, 5.734, 20.291], [0.639, 5.999, 19.954], [4.354, 9.464, 18.656], [5.84, 2.262, 19.658], [8.332, 4.169, 18.278], [1.994, 7.547, 19.717], [1.73, 4.223, 19.796], [3.315, 5.968, 22.343], [5.901, 0.715, 23.446], [4.758, 9.465, 23.87], [7.196, 2.464, 23.815], [4.613, 2.218, 17.796], [9.762, 6.085, 18.41], [10.009, 5.963, 23.868], [1.898, 4.215, 21.86], [4.501, 0.251, 12.674], [8.565, 2.462, 22.344], [8.566, 5.963, 22.343], [4.756, 2.469, 23.871], [0.497, 8.837, 16.024], [3.025, 2.6, 20.158], [2.977, 2.9, 16.891], [9.676, 4.211, 22.059], [6.036, 8.366, 18.011], [3.316, 2.468, 22.343], [7.148, 0.714, 21.859], [0.589, 0.125, 18.277], [5.901, 4.216, 23.447], [9.583, 2.542, 18.411], [7.146, 4.217, 21.86], [8.332, 2.382, 20.18], [1.899, 0.718, 21.858], [9.677, 7.714, 22.056], [7.137, 7.761, 19.717], [5.221, 6.327, 16.866], [3.961, 7.531, 19.072], [7.011, 0.591, 19.761], [0.311, 4.228, 18.266], [4.427, 7.717, 22.056], [10.008, 9.463, 23.87], [1.886, 0.882, 19.732], [8.455, 6.122, 20.163], [1.248, 7.279, 14.951], [2.766, 9.491, 20.243], [2.845, 10.283, 14.728], [8.974, 2.363, 12.743], [6.71, 7.498, 16.397], [5.926, 5.931, 19.769], [3.281, 7.223, 14.542], [9.601, 4.172, 14.575], [8.639, 5.844, 13.914], [4.431, 5.773, 18.473], [8.477, 1.215, 15.181], [9.871, 2.364, 14.486], [2.422, 8.744, 17.802], [5.485, 2.92, 14.481], [8.072, 7.38, 12.921], [3.369, 0.732, 18.4], [10.467, 2.569, 16.429], [8.104, 7.208, 17.872], [3.289, 8.784, 13.392], [0.513, 2.379, 19.818], [1.451, 8.336, 13.17], [0.563, 6.068, 16.557], [7.005, 9.364, 15.854], [2.742, 0.933, 13.428], [7.145, 0.657, 16.382], [5.844, 2.014, 16.082]]}, "structure_after_r2SCAN": {"cell_angstrom": [10.5, 10.5, 29.0], "elements": "Si Si O O O O Si Si O Si Si Si O O Si O O O O O Si Si Si O Si Si O O Si Si O Si O O O O O Si Si O O O O O O O O O O O Si O Si O O O Si O O O Si O O O O O O O O Si Si O O O O O O O O Hf Hf O Hf Hf O O Hf O O Hf Hf O O O Hf O O O O O O O Hf O O Hf Hf Hf Hf O O Hf Hf O O O Hf Hf O O O O O O Hf O O Hf Hf O O O O Hf O O Hf O O O Hf O Hf O O O Ta O O O Ta Ta O Ta O Li O O O O Li O O O O Ta Ta O", "tags": "010100010111011111010101011000001110111100011011101101011010000110011010122222112222222112211212121211111112222112212221112122121212211111221111111111111111111111111111", "positions_angstrom": [[0.085, 1.847, 6.2], [0.902, 7.887, 9.015], [5.733, 1.923, 8.863], [10.712, 5.878, 13.579], [9.48, 2.924, 5.569], [9.494, 8.159, 6.14], [8.336, 3.964, 6.196], [1.251, 8.58, 17.497], [6.788, 7.422, 5.91], [2.907, 4.512, 10.604], [6.949, 1.691, 9.879], [3.458, 3.943, 13.555], [6.843, 3.628, 5.621], [1.879, -0.233, 12.019], [5.094, 6.82, 10.697], [4.056, 5.618, 10.476], [4.968, 7.237, 12.28], [7.228, 9.594, 12.839], [8.656, 5.58, 6.091], [6.205, 6.91, 14.591], [0.212, 9.227, 6.491], [10.444, 5.333, 9.78], [4.4, 2.756, 8.468], [9.112, 5.972, 10.484], [8.275, 7.118, 6.572], [8.004, 7.013, 9.818], [0.787, 8.272, 10.572], [4.267, 8.167, 5.129], [3.259, 9.254, 5.879], [3.869, 7.798, 8.247], [1.657, 8.867, 5.768], [5.261, 3.991, 5.882], [4.8, 4.869, 13.556], [6.581, 6.364, 10.26], [9.863, 9.369, 12.453], [4.216, 2.88, 5.257], [3.917, 2.426, 13.863], [6.233, 0.273, 12.339], [4.905, 6.487, 13.773], [3.446, 3.298, 9.66], [1.594, 2.156, 5.651], [10.28, 0.24, 6.004], [2.362, 7.375, 8.675], [4.688, 7.996, 9.644], [1.319, 1.818, 13.774], [8.092, 7.309, 8.192], [8.413, 1.508, 9.212], [2.785, 3.934, 12.099], [7.17, 2.972, 10.857], [3.715, 9.208, 7.449], [7.709, 2.804, 12.377], [8.178, 8.419, 10.617], [5.203, 6.975, 5.808], [7.661, 4.286, 13.007], [8.313, 3.641, 7.776], [6.628, 1.731, 13.053], [8.418, 8.659, 12.221], [0.012, 2.103, 7.802], [0.1, 6.493, 8.627], [4.516, 6.73, 7.248], [3.172, 1.799, 5.928], [5.078, 5.465, 5.182], [3.427, 1.845, 7.539], [1.453, 5.176, 10.353], [10.029, 3.772, 9.667], [3.462, 0.288, 5.372], [4.916, 3.97, 7.494], [2.439, 4.519, 14.681], [6.55, 0.414, 10.761], [9.313, 2.744, 8.67], [0.9, 8.949, 12.059], [0.502, 9.185, 8.11], [0.618, 7.443, 18.565], [4.863, 3.618, 21.974], [2.386, 1.863, 23.732], [5.195, 5.368, 23.786], [10.445, 1.861, 23.786], [2.386, 5.365, 23.733], [6.054, 9.005, 20.134], [7.337, 3.49, 19.624], [3.752, 8.865, 22.259], [7.635, 8.866, 23.73], [6.34, 7.114, 23.36], [1.089, 3.61, 23.362], [4.863, 0.116, 21.975], [2.335, 7.116, 21.773], [1.088, 7.112, 23.36], [8.527, 6.008, 15.492], [8.677, 8.844, 20.075], [1.091, 0.111, 23.362], [9.003, 8.864, 22.259], [8.619, 0.46, 17.824], [3.057, 4.624, 17.919], [10.115, 0.112, 21.974], [1.839, 3.587, 16.424], [7.585, 7.111, 21.773], [6.19, -0.191, 17.865], [2.386, 8.863, 23.732], [5.73, 3.502, 18.173], [7.637, 5.367, 23.733], [3.58, 5.13, 20.202], [1.063, 5.4, 19.877], [4.763, 8.888, 18.607], [6.27, 1.691, 19.608], [8.741, 3.582, 18.182], [2.417, 6.95, 19.618], [2.161, 3.639, 19.709], [3.752, 5.367, 22.259], [6.338, 0.114, 23.361], [5.194, 8.864, 23.786], [7.633, 1.863, 23.731], [4.975, 1.639, 17.805], [10.18, 5.512, 18.32], [10.446, 5.362, 23.784], [2.335, 3.614, 21.776], [4.676, 0.043, 12.634], [9.002, 1.861, 22.26], [9.003, 5.362, 22.259], [5.192, 1.868, 23.787], [0.843, 8.249, 15.974], [3.467, 2.002, 20.033], [3.345, 2.378, 16.859], [10.113, 3.61, 21.975], [6.453, 7.834, 17.957], [3.752, 1.866, 22.259], [7.585, 0.114, 21.775], [0.986, -0.46, 18.206], [6.338, 3.616, 23.362], [10.002, 1.969, 18.321], [7.583, 3.616, 21.776], [8.767, 1.797, 20.092], [2.335, 0.116, 21.774], [10.114, 7.113, 21.972], [7.558, 7.161, 19.65], [5.665, 5.753, 16.778], [4.393, 6.955, 18.996], [7.436, 0.006, 19.683], [0.736, 3.647, 18.189], [4.864, 7.116, 21.972], [10.445, 8.862, 23.786], [2.282, 0.282, 19.652], [8.855, 5.498, 20.098], [1.538, 6.714, 14.846], [3.18, 8.899, 20.167], [2.964, 10.123, 14.667], [9.146, 2.112, 12.628], [7.098, 7.011, 16.341], [6.339, 5.356, 19.686], [3.563, 7.004, 14.513], [9.669, 3.796, 14.596], [8.919, 5.56, 13.765], [4.85, 5.203, 18.382], [8.739, 0.821, 15.072], [10.066, 2.052, 14.384], [2.81, 8.14, 17.735], [5.656, 2.423, 14.544], [8.389, 7.204, 12.934], [3.738, 0.123, 18.298], [10.805, 2.094, 16.301], [8.488, 6.616, 17.832], [3.37, 8.568, 13.447], [0.942, 1.802, 19.728], [1.573, 7.983, 13.143], [0.852, 5.525, 16.496], [7.431, 8.873, 15.807], [2.92, 0.738, 13.338], [7.496, 0.161, 16.313], [6.123, 1.47, 16.05]]}, "run_times": ["melt and quench of 2 cells with the learned potential PET-MAD, 64 runs (168 atoms): 2,199 to 11,601 s each on 4 vCPUs (AMD EPYC, Intel Xeon).", "r²SCAN relaxation, 127 runs (168 atoms): 124 to 690 s each on 16 vCPUs (AMD EPYC, Intel Xeon).", "HSE06 single point, 4 runs (168 atoms): 436 to 1,161 s each on 16 vCPUs (AMD EPYC, Intel Xeon)."]}